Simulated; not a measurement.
{"series": "Knocking I, kicked with any ligands of its own, off Si(111), with one H on each top Si atom, along the normal, after a modification (H replaced by I)", "what_changes": "the coverage, and with it the site", "about": "These values are gathered from the members' own records, and the series may have further members that aren't given here. A pair of members is compared in the methods that have both. The methods disagree on it if two put it in opposite orders, each by more than any stated margin, and it's otherwise too close to tell if one is within that margin. Signs are counted likewise. A percentage is null where the mean size is within the margin. Agreement between methods doesn't show that they're right.", "quantities": [{"quantity": "the least kick that takes it off, in eV", "methods_and_checks": ["Molecular dynamics in r²SCAN in VASP, on few k-points, with each threshold found to within 3%. Where surfaces are compared, each has one site, chosen for its few bonds to the host, and beside a foreign atom if any is. It needn't be the easiest site. A group's atoms all get the same velocity, and the threshold for a recoil of just one of them could be quite different. A sample was searched again in other functionals. Three thresholds in r²SCAN were checked against electron-beam damage. A threshold's largest part is the energy to free an atom, which was checked by 24 elements' cohesive energies, without zero-point or spin–orbit terms. In r²SCAN those are a mean of 0.36 eV (6%) off, and the differences between elements 0.51 eV (25%), of which 94% have the right sign. The three thresholds meet the marks that were set beforehand, but those differences miss theirs, of 20%, so a comparison between elemental solids is rough."], "members": [{"member": "1 in the cell, or 0.9 per nm²: I from atom 71, with 1 bond to Si", "r²SCAN": 4.09}, {"member": "3 in the cell, or 2.6 per nm²: I from atom 65, with 1 bond to Si", "r²SCAN": 4.13}, {"member": "6 in the cell, or 5.2 per nm²: I from atom 66, with 1 bond to Si", "r²SCAN": 3.63}, {"member": "9 in the cell, or 7.8 per nm²: I from atom 39, with 1 bond to Si", "r²SCAN": 3.18}]}, {"quantity": "the frozen removal energy, in eV", "methods_and_checks": ["In VASP, on few k-points. The energy to take the kicked atoms far away with every atom frozen, theirs and the slab's, as single points on the r²SCAN structure. The slab and the free atoms are each neutral, and each the lowest that a few starting spins led to. The other methods start from r²SCAN's electronic states, and only rVV10 has long-range dispersion. Nothing relaxes, so it's more than a desorption energy. It can't be measured."], "members": [{"member": "1 in the cell, or 0.9 per nm²: I from atom 71, with 1 bond to Si", "r²SCAN": 3.1, "r²SCAN+rVV10": 3.27, "PBEsol": 3.34, "RPBE": 2.78, "HSE06": 3.08}, {"member": "3 in the cell, or 2.6 per nm²: I from atom 65, with 1 bond to Si", "r²SCAN": 3.09, "r²SCAN+rVV10": 3.27, "PBEsol": 3.33, "RPBE": 2.76, "HSE06": 3.07}, {"member": "6 in the cell, or 5.2 per nm²: I from atom 66, with 1 bond to Si", "r²SCAN": 2.75, "r²SCAN+rVV10": 2.98, "PBEsol": 3.07, "RPBE": 2.29, "HSE06": 2.72}, {"member": "9 in the cell, or 7.8 per nm²: I from atom 39, with 1 bond to Si", "r²SCAN": 2.37, "r²SCAN+rVV10": 2.63, "PBEsol": 2.78, "RPBE": 1.81, "HSE06": 2.35}], "agreement": {"margin": 0.1, "all methods": {"on_each_member's_sign": {"agree": 4, "disagree": 0}, "on_each_pair's_order": {"agree": 5, "disagree": 0, "too_close_to_tell": 1}}, "r²SCAN+rVV10 against r²SCAN": {"on_each_member's_sign": {"agree": 4, "disagree": 0}, "on_each_pair's_order": {"agree": 5, "disagree": 0, "too_close_to_tell": 1}, "mean_difference": 0.21, "mean_absolute_difference_as_percent_of_the_mean_size": 7.4, "mean_absolute_difference_in_changes_between_members_as_percent_of_their_mean_size": 12.6}, "PBEsol against r²SCAN": {"on_each_member's_sign": {"agree": 4, "disagree": 0}, "on_each_pair's_order": {"agree": 5, "disagree": 0, "too_close_to_tell": 1}, "mean_difference": 0.302, "mean_absolute_difference_as_percent_of_the_mean_size": 10.7, "mean_absolute_difference_in_changes_between_members_as_percent_of_their_mean_size": 23.3}, "RPBE against r²SCAN": {"on_each_member's_sign": {"agree": 4, "disagree": 0}, "on_each_pair's_order": {"agree": 5, "disagree": 0, "too_close_to_tell": 1}, "mean_difference": -0.418, "mean_absolute_difference_as_percent_of_the_mean_size": 14.8, "mean_absolute_difference_in_changes_between_members_as_percent_of_their_mean_size": 33.6}, "HSE06 against r²SCAN": {"on_each_member's_sign": {"agree": 4, "disagree": 0}, "on_each_pair's_order": {"agree": 5, "disagree": 0, "too_close_to_tell": 1}, "mean_difference": -0.0225, "mean_absolute_difference_as_percent_of_the_mean_size": 0.8, "mean_absolute_difference_in_changes_between_members_as_percent_of_their_mean_size": 1.2}}}]}